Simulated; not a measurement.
{"formula": "K2VBr2Cl4", "space_group": "I4/m", "property": "refractive index and optical absorption", "method": {"name": "r²SCAN+U+rVV10 by independent particles, moved to HSE06's gap, without excitons, local fields, phonons or spin–orbit coupling", "program": "dft", "known_error": "We have no test on magnets, and in our tests on 54 other crystals with direct gaps over 1.2 eV, it missed the refractive index measured below the gap by 3% on average."}, "notes": ["HSE06 can hold up moments and open a false gap in a compound that is really a metal, as many with one d electron or a mixed valence are.", "The onsets share the error of HSE06's gap. In our tests on 44 magnetic insulators of 3d metals, HSE06 missed the measured gap, mostly an edge of absorption, by 0.7 eV on average, and was usually too wide.", "Coordinates of k are in the reciprocal axes of the conventional cell.", "The remaining notes are on the crystal's structure and ground state.", "In our tests on five chlorides and bromides, the gap in r²SCAN with a U was up to 1.5 eV too narrow.", "r²SCAN+U+rVV10 can choose the wrong magnetic order, or give one to a crystal that really has none.", "A U can give moments to a compound with one d electron that really has none, as it does the metal SrVO₃, and VO₂, whose ions really pair.", "With a U, an order of the d orbitals can distort a crystal far more than it really does."], "caution": "Some of these results are doubtful; see the notes after them.", "values": {"refractive_index_at_long_wavelengths": 1.98, "electronic_permittivity": 3.91, "refractive_index_at_589_nm": 2.15, "refractive_index_at_589_nm_by_polarisation": {"across c": 2.14, "along c": 2.18}, "birefringence_at_long_wavelengths": 0.022, "birefringence_at_589_nm": 0.044, "abbe_number": null, "onset_of_direct_absorption_at_1_per_μm_eV": 2.45, "onset_above_band_gap_eV": 0.36, "onset_of_direct_absorption_at_10_per_μm_eV": 2.78, "direct_absorption_at_589_nm_per_μm": 0, "efficiency_of_an_ideal_solar_cell_0.5_μm_thick_by_direct_absorption_percent": 11.6}, "structure": {"cell": {"a": 6.772, "c": 10.409}, "sites": [["K", "4d", 0, 0.5, 0.25], ["V", "2a", 0, 0, 0], ["Br", "4e", 0, 0, 0.2422], ["Cl", "8h", 0.1903, 0.2813, 0]], "relaxed_in": "r²SCAN+U+rVV10 (U = 1 eV on V)", "starting_structure": "a calculated one, made by putting other elements into a structure from the Materials Project or the Crystallography Open Database and relaxing it with the learned potential PET-OMat"}, "ground_state": {"method": "r²SCAN+U+rVV10", "program": "dft", "energy_above_hull_meV_per_atom": 12, "magnetic_order": "ferromagnetic", "kind_of_order_is_decided_in_this_method": false}, "notes_on_the_results": {"notes": ["Every transition is moved up by 1.21 eV, which makes the least direct gap 2.15 eV, as in HSE06. The band gap in HSE06 is 2.09 eV, and without phonons nothing is absorbed between the two.", "The transition across r²SCAN+U+rVV10's least direct gap, at the zone-boundary point k = (0, 0, 1), is forbidden or nearly so: its Kane energy 2|p|²/m is under 0.01 eV. The first transition at that point whose mean Kane energy is 1 eV or more lies 1.74 eV higher.", "Direct absorption that is under 1 per μm, but can still matter in a thick piece, begins at the least direct gap of 2.15 eV.", "The polarisations' onsets lie close together: their spread, from where one reaches 1 per μm to where all do, is 0.04 eV.", "Up to 9 eV, the mean ε₂, smoothed by 0.1 eV, has peaks of 2.5 at 3.0 eV, 4.2 at 5.1 eV and 2.2 at 7.2 eV.", "The mean index rises by 0.2782 from 656 to 486 nm, for an Abbe number of 4.2, which doesn't count, since the crystal absorbs at or near those wavelengths.", "Sunlight (AM1.5G) offers 12.7 mA/cm² above the band gap of 2.09 eV, of which a film 500 nm thick on a mirror, with no reflection at its front, absorbs 7.1 by direct transitions. With only the radiative loss of a perfect absorber with that gap, a film's efficiency would be 11.6%. That is as uncertain as the absorption near the edge.", "The shift exceeds the gap that it corrects, so the strength of the absorption near the edge is uncertain. Where that absorption is strong, the index is uncertain too, even at long wavelengths. In a magnet one shift for all transitions is crude, and those within an ion's own shell, which colour many such crystals, are missing.", "The order of its spins splits polarisations that the given structure makes alike, so the spread of the onsets is unsure, and the birefringence may owe something to that order.", "The remaining notes are on the crystal's structure and ground state.", "The crystal's relaxation moved far from the starting structure.", "The crystal's relaxation began in space group Fmmm with 9 atoms in the primitive cell, and didn't keep that symmetry.", "The magnetic order is undecided, since the lowest states are too close to rank with confidence.", "The gap depends on the order: in r²SCAN+U+rVV10 and on the same k-points, another state, with opposed spins and no net moment, has a gap that is 0.22 eV wider."]}, "run_times": {"this_property": ["HSE06 single point with band energies (9 atoms, 3×3×3 k-mesh, bands at 7 k-points, spin-polarised): 30 s on 16 vCPUs (AMD EPYC).", "r²SCAN+U+rVV10 single point with independent-particle optics (9 atoms, 180 k-points, 86 bands, k·p interpolation between the k-points, spin-polarised): 39 s on 16 vCPUs (AMD EPYC).", "r²SCAN+U+rVV10 single point with independent-particle optics (9 atoms, 180 k-points, 1 k-point for the optics, 20 empty bands, spin-polarised): 26 s on 16 vCPUs (AMD EPYC).", "Together these used 25 vCPU-minutes."]}}